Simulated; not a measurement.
{"formula": "Ba12As5N2", "space_group": "C2/m", "property": "a calculation that gave no result", "of": {"calculation": "the spins' linear response", "settings": {"transition": "Curie", "functional": "r2SCAN"}}, "method": {"name": "the spins' linear response, for the crystal as relaxed in r²SCAN+rVV10", "program": "dft"}, "notes": ["The remaining notes are on the crystal's structure and ground state.", "r²SCAN+rVV10 can choose the wrong magnetic order, or give one to a crystal that really has none."], "caution": "The crystal's structure or ground state is in some doubt; see the notes after the results.", "structure": {"cell": {"a": 17.881, "b": 8.26, "c": 10.299, "beta": 106.43}, "sites": [["Ba", "4i", 0.0068, 0, 0.325], ["Ba", "4i", 0.4983, 0, 0.3144], ["Ba", "8j", 0.1479, 0.2539, 0.0707], ["Ba", "8j", 0.1638, 0.2566, 0.5859], ["As", "2a", 0, 0, 0], ["As", "4i", 0.304, 0, 0.1505], ["As", "4i", 0.3146, 0, 0.659], ["N", "4h", 0, 0.2474, 0.5]], "relaxed_in": "r²SCAN+rVV10", "starting_structure": "a calculated one from the Alexandria database"}, "ground_state": {"method": "r²SCAN+rVV10", "program": "dft", "energy_above_hull_meV_per_atom": 68, "magnetic_order": "ferromagnetic", "kind_of_order_is_decided_in_this_method": false}, "notes_on_the_results": {"notes": ["The calculation in r²SCAN gave no ordering temperature. The response couldn't be completed, as happens where a moment dies on the finer mesh or the state is unstable, so there are no values.", "The remaining notes are on the crystal's structure and ground state.", "In r²SCAN+rVV10, a gap as narrow as this crystal's is often half the real one, or less."]}, "run_times": {"this_calculation": ["r²SCAN single point (19 atoms, 30 k-points, spin-polarised, light settings): 31 s on 16 vCPUs (Intel Xeon).", "r²SCAN single point with exchange couplings, stopped by an error (19 atoms, 48 k-points, spin-polarised): 15 min on 32 vCPUs (Intel Xeon).", "Together these used 7.9 vCPU-hours."]}}